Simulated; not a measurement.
{"formula": "HfMn2Ga4", "space_group": "I4/mmm", "property": "magnetic ground state among collinear orders", "method": {"name": "r²SCAN", "program": "dft", "known_error": "On metals of V to Ni other than oxides and halides in our tests, it told rightly whether a magnet has a net moment or is an antiferromagnet in 82 of 96, made strong magnets' net moments 14% too large on average, and gave moments to 13 of 22 that have no magnetic order. Its competing phases and elements may have used any of our builds. Put on one zero, their energies agreed within 0.13 meV per atom in nine of ten, but about one magnetic run in fifty ended in another state."}, "notes": ["The moments are spins alone, and a site's is that within a sphere whose radius is about 0.4 of its atom's shortest bond.", "The values with spin–orbit coupling rest on a further run, with no atom moved and the spins started along c. All the others leave it out.", "Plain r²SCAN's moments in the antiferromagnetic metals that we tested were about right where the measured ones are large, but 1 to 2 μB too high where those are about 2 μB or less. Plain r²SCAN also gives moments, small or large, to many metals that have no magnetic order."], "caution": "Some of these results are doubtful; see the notes after them.", "values": {"magnetic_order": "antiferromagnetic", "kind_of_order_is_decided_in_this_method": true, "net_moment_μB_per_formula_unit": 0.0, "site_moments_μB": {"Mn": [3.26, -3.26], "Ga": [0.06, -0.06, 0.0]}, "with_spin_orbit": {"sizes_of_spin_moments_μB": {"Mn": 3.24}}, "without_it_on_the_same_k_points": {"sizes_of_spin_moments_μB": {"Mn": 3.24}}, "list_of_orders": [{"order": "the ground state's order (spins opposed in none of the Mn–Mn pairs at 2.60 Å and half at 4.53 Å)", "energy_meV_per_magnetic_atom": -36}, {"order": "spins opposed in none of the Mn–Mn pairs at 2.60 Å and 3/4 at 4.53 Å", "energy_meV_per_magnetic_atom": -9.5}, {"order": "spins opposed in none of the Mn–Mn pairs at 2.60 Å and all at 4.53 Å", "energy_meV_per_magnetic_atom": -8.9}, {"order": "parallel spins", "energy_meV_per_magnetic_atom": 0}, {"order": "spins opposed in all of the Mn–Mn pairs at 2.60 Å and all at 4.53 Å", "energy_meV_per_magnetic_atom": 118}]}, "structure": {"cell": {"a": 6.427, "c": 5.191}, "sites": [["Hf", "2a", 0, 0, 0], ["Mn", "4d", 0, 0.5, 0.25], ["Ga", "8h", 0.3039, 0.3039, 0]], "relaxed_in": "r²SCAN", "starting_structure": "a calculated one from the Alexandria database"}, "ground_state": {"method": "r²SCAN", "program": "dft", "energy_above_hull_meV_per_atom": 55}, "notes_on_the_results": {"notes": ["By their coarse meshes of k-points, the list's energies can be several meV off.", "Spins are parallel out to 2.60 Å, and opposed in half of the Mn–Mn pairs at 4.54 Å and in none at 5.19 Å. The spins form alternating (110) layers, 4.5 Å apart.", "This is the lowest state found from 11 collinear starts. The list's distances and energies, per Mn, are from rougher runs with fewer k-points, on the structure relaxed from parallel spins. With the two compared states relaxed and with the full k-points, this state lies 40 meV per Mn below parallel spins. The list leaves out further states, from +6.6 up.", "In its magnetic order, a distortion strains the crystal by up to 0.5% and shifts atoms by up to 0.01 Å, which is averaged out in the structure that is given."]}}